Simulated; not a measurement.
{"formula": "ZrTiNi", "space_group": "Pnma", "property": "optical response and colour of a metal", "method": {"name": "r²SCAN", "program": "dft", "known_error": "In our tests on 21 metals, its reflectance near 633 nm missed the measured one by 4 percentage points in the median, but by 19 to 28 in copper, TiN and AuAl₂, and in an earlier test by 38 in VN."}, "notes": ["The spectrum is that of independent particles, without local fields or spin–orbit coupling. The free electrons' damping isn't calculated, but taken as 0.1 eV. The transitions between bands are smeared by 0.1 eV, and their lifetimes, which would smooth peaks and dips, are left out.", "A reflectance is a flat surface's at normal incidence, and the colour is that of its mirror reflection in daylight. They and ε are means over polarisations. The film is free-standing and has that mean ε, and the sunlight is AM1.5G. The sphere is far smaller than the wavelength, and a value for a range is a mean over photon energy. The dip is the lowest clear local minimum from 390 to 750 nm, and its place is only rough.", "The lowest plasmon is taken as the first energy at which ε₁ rises through zero with an ε₂ under 2, or under 5 if that zero is sharp. The strongest peak of energy loss can lie far higher. Over 8 eV ε₁ often grazes zero, so the plasmon can be many eV wide, and another zero could have counted. Its energy hasn't been tested against measurement."], "values": {"unscreened_plasma_energy_of_free_electrons_eV": 2.63, "least_unscreened_plasma_energy_over_polarisations_eV": 2.49, "polarisation_of_plasmon_and_onset": "along b", "lowest_plasmon_eV": 15.61, "interband_onset_eV": null, "reflectance_percent": {"450 nm": 52, "550 nm": 51, "633 nm": 53, "650 nm": 53}, "permittivity_at_633_nm": {"ε1": 3.3, "ε2": 22}, "dip_in_reflectance": {"wavelength_nm": 570, "reflectance_percent": 51}, "interband_ε2": {"0.5 eV": 60, "0.75 eV": 43, "1 eV": 39, "1.25 eV": 33, "1.5 eV": 27, "2 eV": 21, "3 eV": 20, "5 eV": 8.8}, "colour_CIELAB": {"L*": 77, "a*": 1, "b*": -1, "C*": 2}, "sunlight_absorbed_by_an_opaque_piece_percent": 44, "daylight_through_a_10_nm_film_percent": 21, "width_of_hyperbolic_range_eV": 0.0, "absorption_of_a_small_sphere_in_water_um2_per_um3": {"400 to 700 nm": 11, "700 to 1350 nm": 4.5}, "mean_interband_ε2_from_800_to_2500_nm": 38}, "structure": {"cell": {"a": 6.867, "b": 4.168, "c": 7.057}, "sites": [["Zr", "4c", 0.0314, 0.25, 0.1674], ["Ti", "4c", 0.1437, 0.25, 0.5829], ["Ni", "4c", 0.2887, 0.25, 0.9025]], "relaxed_in": "r²SCAN", "starting_structure": "a guess, made by putting other elements into another crystal's structure, and relaxing or resizing it with learned potentials"}, "ground_state": {"method": "r²SCAN", "program": "dft", "energy_above_hull_meV_per_atom": 0, "magnetic_order": "none"}, "notes_on_the_results": {"notes": ["The free electrons' plasma energy is 2.63 eV (2.5 along a, 2.9 along b and 2.5 along c). The plasmon is given for light polarised along b, where the crystal conducts best. That polarisation's ε₁ first rises through zero at 0.71 eV, but with an ε₂ of 39 that is too damped to count as a plasmon. The lowest zero that is sharp, or has little loss, is the plasmon at 15.61 eV.", "For light polarised along b, the ε₂ of the transitions between bands is already over 1 at 0.3 eV, the lowest energy that is looked at, so no onset is given. A clear window, in which it stays under 1 just above the plasmon, is looked for only where the plasmon lies under 5 eV.", "At 633 nm, depending on the polarisation, it reflects 50% along a, 50% along b and 58% along c, a contrast of 8 points.", "The absorption of a small sphere of it in water has no strong, clear peak between 0.5 and 5 eV, but rises to 57 μm² per μm³ by 5 eV. The sphere's plasmon needs ε₁ near −3.5 and a small ε₂.", "From 1.06 eV to 1.50 eV, ε₁ is negative for one polarisation and positive for another, and that is the widest of several such stretches. But to count as hyperbolic it has to be larger in size than ε₂ in both, and no such range is 0.05 eV wide. Within that stretch it comes nearest at 1.20 eV, where ε is −3.4 + 35i along a, 6.4 + 29i along b and 9.7 + 40i along c."]}, "run_times": {"this_property": ["r²SCAN single point with independent-particle optics (12 atoms, 300 k-points, 150-point k-mesh for the optics, 207 bands, k·p interpolation between the k-points): 3.0 min on 4 vCPUs (AMD EPYC)."]}}